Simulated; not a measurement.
{"formula": "K2SrSnSe4", "space_group": "I-42m", "property": "relaxed structure and formation energy", "method": {"name": "r²SCAN+rVV10", "program": "dft"}, "notes": ["A learned potential took the relaxation's first steps, and DFT finished it. No distortion of lower symmetry was looked for, except any that an order of spins or orbitals brings, so the crystal may be unstable against one.", "The values with spin–orbit coupling rest on a further run, with no atom moved. All the others leave it out.", "The hull is built from a list of measured and predicted phases of these elements, in the same method. Most of those were relaxed by a learned potential and then loosely by DFT, which in a few left the potential's cell as it was.", "Our list of phases has no other structure of this formula, so none was compared.", "The gap in r²SCAN+rVV10 is typically 20 to 30% too narrow, by our tests."], "values": {"formation_energy_eV_per_atom": -1.367, "energy_above_hull_meV_per_atom": 19, "cohesive_energy_eV_per_atom": 3.62, "band_gap_eV": 2.23, "gap_is_direct": false, "least_direct_gap_eV": 2.39, "density_g_per_cm3": 4.24, "volume_Å3_per_atom": 29.4, "magnetic_order": "none", "formation_energy_with_spin_orbit_eV_per_atom": -1.365, "band_gap_with_spin_orbit_eV": 2.21, "least_direct_gap_with_spin_orbit_eV": 2.27, "dimensions_of_bonding": 3, "is_polar": false, "nearest_neighbours_Å": {"Sn–Se": 2.56, "Sr–Se": 3.06, "K–Se": 3.26}, "neighbours": {"K": "8 Se (4 at 3.26 and 4 at 3.66 Å) [KSe₈ triangular dodecahedron]", "Sr": "8 Se (4 at 3.06 and 4 at 3.84 Å) and 2 Sn at 3.77 Å [distorted SrSe₈ triangular dodecahedron]", "Sn": "4 Se at 2.56 Å [SnSe₄ tetrahedron]", "Se": "1 Sn at 2.56 Å, 2 Sr at 3.06 and 3.84 Å and 4 K (2 at 3.26 and 2 at 3.66 Å)"}, "shortest_distances_of_other_pairs_Å": {"K–K": 3.77, "K–Sr": 3.95, "K–Sn": 3.95}, "lowest_mixture_of_other_formulas": [{"formula": "K2SnSe3", "space_group": "Cmce", "share_of_atoms": 0.75, "formation_energy_eV_per_atom": -1.053, "structure_is_by_analogy": true}, {"formula": "SrSe", "space_group": "Fm-3m", "share_of_atoms": 0.25, "formation_energy_eV_per_atom": -2.388, "structure_is_from": "the Materials Project"}], "energy_above_that_mixture_meV_per_atom": 19}, "structure": {"cell": {"a": 7.902, "c": 7.534}, "sites": [["K", "4c", 0, 0.5, 0], ["Sr", "2a", 0, 0, 0], ["Sn", "2b", 0, 0, 0.5], ["Se", "8i", 0.1845, 0.1845, 0.2992]], "relaxed_in": "r²SCAN+rVV10", "before_relaxation": {"source": "a calculated one, made by putting other elements into a structure from the Materials Project or the Crystallography Open Database and relaxing it with the learned potential PET-OMat", "space_group": "I-42m", "cell": {"a": 8.142, "c": 7.631}, "sites": [["K", "4c", 0, 0.5, 0], ["Sr", "2a", 0, 0, 0], ["Sn", "2b", 0, 0, 0.5], ["Se", "8i", 0.1804, 0.1804, 0.2979]]}}, "notes_on_the_results": {"notes": ["Through its 8 Se, Sr shares edges with 2 Sn, and corners with 8 Sr and 4 Sn. Through its 4 Se, Sn shares edges with 2 Sr, and corners with 4 Sr. That count leaves out K.", "The formation energy is relative to bcc K, fcc Sr (ferromagnetic in r²SCAN+rVV10, unlike the real metal; the moments lower that metal by about 8 meV per Sr atom), grey Sn and trigonal Se.", "No moments survive from a start with parallel spins.", "The band gap is indirect, from the zone-boundary point k = (1, 0, 0) to Γ. The least direct gap lies at Γ. Here k is in the reciprocal axes of the conventional cell."], "on_the_method": {"known_error": "On compounds with a large volume per atom in our tests, it missed measured formation enthalpies by 0.06 eV per atom and volumes by 1.7% on average. Its competing phases and elements may have used any of our builds. Put on one zero, their energies agreed within 0.13 meV per atom in nine of ten, but about one magnetic run in fifty ended in another state."}}, "run_times": {"relaxation_and_ground_state": ["The learned potential PET-MAD, first guess at the structure, which DFT may not use (8 atoms): 12 s on 4 vCPUs (Intel Xeon).", "r²SCAN+rVV10 single point, 3 runs (8 atoms): from 10 s (3×3×3 k-mesh) to 18 s (32 k-points, spin-polarised) on 4 vCPUs, summing to 44 s.", "r²SCAN+rVV10 relaxation (8 atoms, 32 k-points, 7 steps): 17 s on 4 vCPUs (Intel Xeon 6975P-C).", "r²SCAN+rVV10 single point with band energies, 2 runs (8 atoms, 45 k-points): 17 s (bands at 19 k-points) and 22 s (bands at 34 k-points) on 4 vCPUs (Intel Xeon).", "r²SCAN+rVV10+SOC single point with band energies (8 atoms, 3×3×3 k-mesh, bands at 9 k-points): 6 s on 16 vCPUs (AMD EPYC).", "Together these used 9.1 vCPU-minutes."]}}